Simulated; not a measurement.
{"formula": "Ag2ZnSiO4", "space_group": "I-4", "property": "surface energy and band edges", "of": {"face": "(1 1 0)", "termination": "half a plane of AgZn, with O at 0.44 Å beneath it as cut"}, "method": {"name": "r²SCAN on a slab, with HSE06 for the band edges that are marked so", "program": "dft", "known_error": "In our tests on ten faces, ionisation energies were on average 0.4 eV off in HSE06 and 0.8 in r²SCAN, and up to 1.1 and 1.7 too low (MgO), and seven faces' affinities 0.3 and 0.4 eV off on average, and up to 0.9 and 1.2; the surface energy is untested."}, "notes": ["The cut leaves half of one plane on each side, and a face that ends in a whole plane can have very different values.", "The cut breaks 13.7 Ag–O (2.36 to 2.41 Å) and 6.8 Zn–O (1.95 Å) bonds per nm², for the two new faces together.", "The slab is bare and stoichiometric. A learned potential (PET-OMat) chose its cut and starting positions, from which r²SCAN relaxed it, with its middle held. A reconstruction may have been missed.", "The remaining notes are on the crystal's structure and ground state.", "r²SCAN puts Cu's and Ag's filled d levels too high, so such a compound's gap is typically 0.8 to 1.5 eV too narrow, and can close."], "caution": "Some of these results are doubtful; see the notes after them.", "values": {"surface_energy_J_per_m2": 0.96, "ionisation_energy_eV": 5.84, "electron_affinity_eV": 4.95, "ionisation_energy_hse06_eV": 6.64, "electron_affinity_hse06_eV": 4.54, "gap_at_face_eV": 0.89, "tensile_surface_stress_averaged_over_directions_N_per_m": 1.4, "outer_atoms_move_out_from_slab_middle_A": {"Ag": -0.68, "Zn": -1.11}}, "structure": {"cell": {"a": 4.996, "c": 8.272}, "sites": [["Ag", "2a", 0, 0, 0], ["Ag", "2c", 0, 0.5, 0.25], ["Zn", "2b", 0, 0, 0.5], ["Si", "2d", 0, 0.5, 0.75], ["O", "8g", 0.1519, 0.2773, 0.6376]], "relaxed_in": "r²SCAN", "starting_structure": "a calculated one from the Alexandria database", "slab": {"atoms": 80, "thickness_A": 17.7, "surface_cell": {"a": 7.07, "b": 8.27, "gamma": 90.0}}}, "ground_state": {"method": "r²SCAN", "program": "dft", "energy_above_hull_meV_per_atom": 14, "magnetic_order": "none"}, "notes_on_the_results": {"notes": ["Relaxing moves Ag atoms by up to 1.6 Å, so the values are of a face that has rearranged, and may no longer end as it was cut.", "The surface energy isn't converged with thickness: a thinner slab gives 1.03 J/m²."]}, "run_times": {"this_property": ["The learned potential PET-OMat, first guess at the structure, which DFT may not use (8 atoms): 12 s on 4 vCPUs (Intel Xeon).", "The learned potential PET-OMat, screening and relaxations of candidate slabs, 5 runs (at most 128 atoms): from 84 s (1 face) to 8.8 min (14 faces) on 16 vCPUs, summing to 16 min.", "r²SCAN single point, 17 runs: from 13 s (16 atoms, 144 k-points) to 4.5 min (80 atoms, 66 k-points, cell with vacuum) on 16 vCPUs (AMD EPYC), summing to 21 min.", "r²SCAN single point, 7 runs: from 21 s (8 atoms, 288 k-points) to 36 s (40 atoms, 8 k-points, cell with vacuum) on 4 vCPUs (AMD EPYC), summing to 3.3 min.", "r²SCAN relaxation in a fixed cell, 4 runs (cell with vacuum): from 54 s (40 atoms, 15 k-points, 7 steps) to 78 s (80 atoms, 12 k-points, 7 steps) on 16 vCPUs (AMD EPYC), summing to 4.3 min.", "r²SCAN single point with band energies, 2 runs (cell with vacuum): 94 s (64 atoms, 24 k-points, bands at 22 k-points) and 97 s (80 atoms, 16 k-points, bands at 16 k-points) on 16 vCPUs (AMD EPYC).", "r²SCAN single point with band energies (8 atoms, 6×6×6 k-mesh, bands at 1 k-point): 9 s on 4 vCPUs (AMD EPYC).", "HSE06 single point with band energies (8 atoms, 6×6×6 k-mesh, bands at 1 k-point): 14 s on 16 vCPUs (AMD EPYC).", "HSE06 single point, 2 runs (cell with vacuum): 96 s (40 atoms, 8 k-points) and 2.0 min (48 atoms, 6 k-points) on 16 vCPUs (AMD EPYC).", "Together these used 13 vCPU-hours.", "These runs were for 6 cuts of its faces together."]}}